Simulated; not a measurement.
{"formula": "Pt3ZnB", "space_group": "R-3m", "property": "optical response and colour of a metal", "method": {"name": "r²SCAN", "program": "dft", "known_error": "In our tests on 21 metals, its reflectance near 633 nm missed the measured one by 4 percentage points in the median, but by 19 to 28 in copper, TiN and AuAl₂, and in an earlier test by 38 in VN."}, "notes": ["The spectrum is that of independent particles, without local fields or spin–orbit coupling. The free electrons' damping isn't calculated, but taken as 0.1 eV. The transitions between bands are smeared by 0.1 eV, and their lifetimes, which would smooth peaks and dips, are left out.", "A reflectance is a flat surface's at normal incidence, and the colour is that of its mirror reflection in daylight. They and ε are means over polarisations. The film is free-standing and has that mean ε, and the sunlight is AM1.5G. The sphere is far smaller than the wavelength, and a value for a range is a mean over photon energy.", "The lowest plasmon is taken as the first energy at which ε₁ rises through zero with an ε₂ under 2, or under 5 if that zero is sharp. The strongest peak of energy loss can lie far higher. Over 8 eV ε₁ often grazes zero, so the plasmon can be many eV wide, and another zero could have counted. Its energy hasn't been tested against measurement."], "structure": {"cell": {"a": 5.532, "c": 16.127}, "sites": [["Pt", "18h", 0.1659, 0.8341, 0.4226], ["Zn", "6c", 0, 0, 0.1089], ["B", "6c", 0, 0, 0.3324]], "relaxed_in": "r²SCAN", "starting_structure": "a calculated one from the Open Quantum Materials Database"}, "values": {"unscreened_plasma_energy_of_free_electrons_eV": 3.59, "least_unscreened_plasma_energy_over_polarisations_eV": 2.9, "polarisation_of_plasmon_and_onset": "along c", "lowest_plasmon_eV": 19.52, "interband_onset_eV": null, "reflectance_percent": {"450 nm": 58, "550 nm": 58, "633 nm": 58, "650 nm": 58}, "permittivity_at_633_nm": {"ε1": 1.7, "ε2": 24}, "interband_ε2": {"0.5 eV": 66, "0.75 eV": 62, "1 eV": 32, "1.25 eV": 26, "1.5 eV": 26, "2 eV": 24, "3 eV": 14, "5 eV": 6.7}, "colour_CIELAB": {"L*": 81, "a*": 0, "b*": 0, "C*": 0}, "sunlight_absorbed_by_an_opaque_piece_percent": 40, "daylight_through_a_10_nm_film_percent": 19, "width_of_hyperbolic_range_eV": 0.0, "absorption_of_a_small_sphere_in_water_um2_per_um3": {"400 to 700 nm": 14, "700 to 1350 nm": 4.1}, "mean_interband_ε2_from_800_to_2500_nm": 41}, "ground_state": {"method": "r²SCAN", "program": "dft", "energy_above_hull_meV_per_atom": 0, "magnetic_order": "none"}, "notes_on_the_results": {"notes": ["The free electrons' plasma energy is 3.59 eV (2.9 across c and 4.7 along c). The plasmon is given for light polarised along c, where the crystal conducts best. That polarisation's ε₁ first rises through zero at 4.10 eV, but with an ε₂ of 5.9 that is too damped to count as a plasmon. The lowest zero that is sharp, or has little loss, is the plasmon at 19.52 eV.", "Up to 8 eV, the mean ε₂ of the transitions between bands has a local peak of 70 at 0.6 eV. For light polarised along c, the ε₂ of the transitions between bands is already over 1 at 0.3 eV, the lowest energy that is looked at, so no onset is given. A clear window, in which it stays under 1 just above the plasmon, is looked for only where the plasmon lies under 5 eV.", "At 633 nm, by axis, ε is 7.4 + 27i across c and −9.7 + 19i along c. Depending on the polarisation, it reflects 55% across c and 64% along c, a contrast of 9 points.", "The absorption of a small sphere of it in water has no strong, clear peak between 0.5 and 5 eV, but rises to 56 μm² per μm³ by 5 eV. The sphere's plasmon needs ε₁ near −3.5 and a small ε₂.", "From 0.35 eV to 2.42 eV, ε₁ is negative for one polarisation and positive for another, and that is the widest of several such stretches. But to count as hyperbolic it has to be larger in size than ε₂ in both, and no such range is 0.05 eV wide. Within that stretch it comes nearest at 1.20 eV, where ε is 15 + 25i across c and −24 + 32i along c."]}, "run_times": {"this_property": ["r²SCAN single point with independent-particle optics (10 atoms, 448 k-points, 75 empty bands, k·p interpolation between the k-points): 66 min on 4 vCPUs (AMD EPYC)."]}}